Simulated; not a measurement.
{"material": "amorphous SiO₂/largely crystalline HfO₂ with an oxide layer of 50% Ga and 50% Tc", "family": "dipole layers between amorphous silica and largely crystalline hafnia", "design": {"dopant": "Ga", "codopant": "Tc", "share": 50}, "added_cations_1e14_per_cm2": {"Ga": 3.63, "Tc": 3.63}, "method": "Learned potentials made this structure. NEP89 quenched the two films, and PET-MAD relaxed them, and then, with every mass set to 25 u, melted the middle of the stack at 5000 K, held it at 3200 K for 4.5 ps, cooled it to 1400 K in 9 ps and then to 100 K, and relaxed it. r²SCAN at 500 eV (PAW, Γ point, dipole correction) then relaxed it for up to 12 steps, towards 0.12 eV/Å. Atoms tagged 0 stayed where the potentials put them, and those tagged 2 moved as one body. The undoped stacks' and crystalline oxides' values were calculated beforehand in the DFT code, with the same PAW files. A threshold shift is the vacuum step of a blank, which is the same stack with a layer of HfO₂, less this stack's. In trials with Tc alone, no chain of bonds joined the silica to the hafnia in 8 of 11 cells. The shift of such a cell is that of two separate faces with the oxide between them, and not of a bonded gate stack.", "check_against_measurements": "This method missed its check: for six elements, differences between mean shifts were 0.32 V off, where 0.25 was allowed and predicting no change gives 0.44. That supports a large change's direction, and not its size. The other quantities are unchecked. No measured shift was compared for Ga. No measured shift was compared for Tc.", "limits": "There is no silicon channel, gate metal or fixed charge, and the layer was put at the interface by hand. The potentials have no explicit long-range electrostatics. PET-MAD's energies favour large dipoles more than r²SCAN's do, so it probably exaggerates differences between layers. The slab's free faces can set its gap. The melt's height is fixed by an assumed volume for each oxide, which the added thickness mostly repeats.", "note": "This is one small glass. Its step scatters from glass to glass by 0.6 to 1.2 V, depending on the layer, so only the mean of many is a prediction. A state's shares are as the DFT code divides it among the atoms, and another division would give other shares.", "zero_of_the_shifts": "The blank only adds HfO₂ to HfO₂, which should shift nothing, yet its vacuum step lies 0.26 ± 0.05 V from that of the stack with no layer, for an unknown cause. So the zero of these shifts is unsure by about that much, and those from the blank were mostly more negative than the measured ones. This layer's mean shift is negative from the blank and positive from the stack with no layer, so the calculation doesn't show which way it moves a threshold.", "threshold_shift_of_all_cells_V": {"mean": -0.066, "standard_error": 0.079, "cells": 108, "mean_from_the_stack_with_no_layer": 0.228}, "r2SCAN": {"vacuum_step_hafnia_less_silica_eV": -0.93, "slab_gap_eV": 0.716, "highest_filled_state_shares": {"O": 0.96, "Si": 0.0, "Hf": 0.04, "Ga": 0.0, "Tc": 0.0}, "lowest_empty_state_shares": {"O": 0.5, "Si": 0.0, "Hf": 0.02, "Ga": 0.0, "Tc": 0.48}, "threshold_shift_V": -0.346, "largest_force_left_eV_per_angstrom": 0.085, "dopants": {"Ga": {"effective_coordination_number": 3.73, "oxygen_bond_angstrom": 1.827, "share_of_its_oxygens_on_Si": 0.29, "share_of_its_oxygens_on_Hf": 0.57}, "Tc": {"effective_coordination_number": 4.23, "oxygen_bond_angstrom": 1.747, "share_of_its_oxygens_on_Si": 0.06, "share_of_its_oxygens_on_Hf": 0.61}}, "Si_O_Si_bridges": 45, "oxygens_on_one_Si": 6, "O_O_bonds": 0}, "structure_from_the_learned_potentials": {"cell_angstrom": [10.5, 10.5, 30.0], "elements": "O O O O O O Si O Si Si Si O O O O O Si Si Si O O O O O O Si Si Si O O O Si O O O O Si O O O O Si O O O O Si Si O O Si Si O O Si O O O O O Si Si Si Si O O O Si O O O Si O O Hf O O Hf Hf Hf O O O Hf O O O O Hf O O O Hf O O Hf O O O O Hf O Hf O O Hf O O O O O O Hf Hf Hf O Hf Hf O O O Hf Hf O Hf O O O Hf O Hf O O O O O O O O Hf Hf O O Hf O Ga O O O O O O O O O Ga Ga O O O O O O Tc Tc O Tc Ga O O O Tc", "tags": "0100011001001011101011011001110111101000011011110111000011000001101010102222111211211221221221212221112212222111221111111222111212112121212222111111111111111111111111111111", "positions_angstrom": [[2.609, 7.785, 8.052], [7.227, 3.557, 11.835], [5.663, 5.964, 8.269], [4.306, 8.141, 6.104], [8.296, 1.01, 5.941], [8.225, 6.038, 11.841], [8.3, 10.182, 11.206], [8.242, 5.737, 7.264], [5.286, 4.387, 8.203], [0.36, 3.793, 11.801], [10.488, 8.053, 6.218], [6.395, 3.799, 7.194], [2.949, 0.604, 11.956], [2.153, 3.563, 5.484], [5.478, 3.798, 9.713], [1.137, 9.664, 9.38], [1.661, 1.059, 12.828], [8.825, 5.439, 5.778], [1.258, 8.116, 8.905], [3.838, 4.085, 7.541], [4.789, 0.741, 10.189], [1.335, 5.105, 11.954], [0.274, 1.742, 5.774], [8.186, 0.064, 12.844], [9.088, 2.508, 15.952], [6.728, 1.001, 6.271], [0.624, 3.317, 6.018], [4.746, 6.577, 12.046], [7.737, 6.935, 9.513], [9.587, 0.429, 10.53], [6.477, 1.127, 7.899], [5.83, 0.19, 9.099], [1.091, 2.419, 12.116], [7.086, 10.308, 10.099], [4.765, 2.569, 11.961], [6.797, 8.0, 7.288], [0.975, 3.446, 9.133], [1.538, 8.068, 5.7], [9.853, 0.628, 7.968], [2.889, 5.972, 6.029], [6.051, 10.086, 5.847], [2.048, 5.792, 10.664], [1.195, 1.827, 9.317], [4.785, 4.361, 5.124], [5.556, 9.724, 18.831], [2.15, 4.536, 9.58], [4.493, 0.971, 11.783], [0.207, 0.508, 9.345], [9.567, 6.902, 5.48], [10.32, 3.786, 10.241], [7.573, 7.282, 11.07], [8.164, 4.642, 12.617], [9.976, 4.324, 5.448], [4.895, 9.647, 8.169], [7.15, 6.618, 8.081], [6.222, 2.207, 5.287], [5.282, 5.07, 12.099], [1.162, 7.03, 10.096], [7.487, 4.775, 5.015], [0.604, 3.731, 7.573], [3.409, 4.463, 6.007], [5.507, 8.925, 6.85], [6.265, 3.812, 5.573], [5.673, 3.717, 11.331], [5.99, 7.481, 11.477], [0.049, 7.833, 7.87], [0.628, 10.336, 12.78], [2.859, 7.511, 6.469], [9.61, 3.979, 12.784], [9.984, 9.557, 5.869], [8.497, 8.57, 11.318], [9.77, 0.587, 6.362], [8.81, 3.482, 22.971], [1.818, 8.733, 22.978], [7.061, 10.146, 23.456], [3.561, 1.087, 24.985], [1.828, 0.344, 19.337], [1.772, 9.072, 20.567], [5.274, 0.253, 20.519], [5.312, 2.234, 24.559], [1.798, 7.108, 20.262], [8.91, 1.877, 20.355], [3.566, 8.778, 24.936], [3.746, 10.291, 17.699], [6.166, 2.002, 20.48], [1.814, 6.011, 23.168], [7.064, 6.337, 24.98], [0.021, 4.742, 21.187], [7.062, 4.896, 23.455], [1.813, 3.483, 22.974], [7.974, 5.117, 19.226], [5.316, 3.48, 22.972], [3.562, 10.146, 23.46], [7.024, 4.51, 21.376], [8.812, 8.731, 22.974], [6.678, 8.992, 17.298], [0.064, 6.337, 24.983], [5.311, 0.759, 23.171], [7.063, 1.088, 24.981], [2.309, 3.352, 19.258], [9.253, 6.578, 15.367], [0.035, 9.879, 21.242], [8.812, 2.234, 24.556], [3.564, 3.529, 24.93], [1.525, 5.475, 18.271], [1.815, 7.482, 24.56], [1.813, 0.761, 23.17], [0.062, 1.089, 24.983], [3.564, 6.335, 24.981], [1.02, 2.023, 21.07], [9.856, 0.71, 18.071], [3.679, 2.064, 21.315], [0.063, 10.148, 23.459], [3.563, 4.896, 23.454], [1.804, 5.18, 20.372], [2.942, 6.914, 15.969], [5.252, 3.619, 20.937], [1.682, 7.472, 17.81], [4.056, 1.284, 18.978], [10.47, 5.108, 15.775], [8.304, 7.657, 16.77], [5.314, 7.483, 24.556], [1.813, 2.234, 24.558], [0.062, 8.779, 24.934], [8.82, 10.414, 20.321], [3.489, 9.95, 21.242], [0.403, 8.719, 18.72], [8.813, 0.758, 23.168], [9.691, 9.252, 17.064], [5.311, 8.731, 22.972], [6.403, 0.418, 14.637], [8.215, 9.484, 18.624], [5.314, 6.008, 23.166], [2.132, 10.187, 16.654], [7.06, 8.78, 24.931], [9.811, 3.671, 18.48], [7.063, 3.53, 24.932], [3.552, 4.833, 21.259], [0.06, 3.53, 24.93], [0.062, 4.898, 23.456], [8.813, 7.483, 24.559], [8.814, 6.01, 23.169], [5.443, 4.491, 19.088], [8.799, 3.773, 20.749], [3.461, 6.503, 11.058], [1.247, 1.02, 15.778], [10.23, 10.439, 15.456], [0.31, 7.692, 16.363], [3.147, 8.585, 18.595], [4.358, 7.022, 13.567], [7.781, 5.067, 14.166], [7.503, 2.158, 17.997], [5.05, 5.882, 17.044], [9.42, 7.97, 14.049], [4.954, 4.859, 14.821], [9.738, 9.752, 13.759], [0.767, 4.219, 17.086], [7.748, 10.045, 15.945], [2.126, 1.494, 14.303], [5.202, 10.269, 16.234], [6.45, 7.198, 18.614], [7.349, 4.838, 16.715], [6.48, 2.288, 14.945], [6.57, 5.523, 18.219], [9.143, 2.25, 17.607], [7.098, 10.113, 21.244], [4.542, 6.521, 15.422], [6.607, 4.041, 15.168], [1.048, 2.452, 16.939], [5.369, 0.225, 12.936], [5.766, 7.775, 15.675], [2.392, 1.846, 20.116]]}, "structure_after_r2SCAN": {"cell_angstrom": [10.5, 10.5, 30.0], "elements": "O O O O O O Si O Si Si Si O O O O O Si Si Si O O O O O O Si Si Si O O O Si O O O O Si O O O O Si O O O O Si Si O O Si Si O O Si O O O O O Si Si Si Si O O O Si O O O Si O O Hf O O Hf Hf Hf O O O Hf O O O O Hf O O O Hf O O Hf O O O O Hf O Hf O O Hf O O O O O O Hf Hf Hf O Hf Hf O O O Hf Hf O Hf O O O Hf O Hf O O O O O O O O Hf Hf O O Hf O Ga O O O O O O O O O Ga Ga O O O O O O Tc Tc O Tc Ga O O O Tc", "tags": "0100011001001011101011011001110111101000011011110111000011000001101010102222111211211221221221212221112212222111221111111222111212112121212222111111111111111111111111111111", "positions_angstrom": [[2.609, 7.785, 8.052], [7.223, 3.532, 11.745], [5.663, 5.964, 8.269], [4.306, 8.141, 6.104], [8.296, 1.01, 5.941], [8.19, 6.076, 11.822], [8.227, 10.22, 11.128], [8.242, 5.737, 7.264], [5.286, 4.387, 8.203], [0.322, 3.877, 11.774], [10.488, 8.053, 6.218], [6.395, 3.799, 7.194], [2.854, 0.696, 11.814], [2.153, 3.563, 5.484], [5.461, 3.758, 9.681], [1.113, 9.676, 9.389], [1.594, 1.114, 12.733], [8.825, 5.439, 5.778], [1.254, 8.132, 8.896], [3.838, 4.085, 7.541], [4.711, 0.869, 10.066], [1.346, 5.148, 11.93], [0.274, 1.742, 5.774], [8.071, 0.107, 12.756], [8.816, 2.455, 15.707], [6.728, 1.001, 6.271], [0.624, 3.317, 6.018], [4.74, 6.587, 11.918], [7.765, 6.927, 9.497], [9.518, 0.474, 10.488], [6.477, 1.127, 7.899], [5.776, 0.225, 9.061], [1.001, 2.482, 12.08], [6.982, 10.323, 10.091], [4.737, 2.592, 11.95], [6.797, 8.0, 7.288], [0.945, 3.462, 9.13], [1.538, 8.068, 5.7], [9.853, 0.628, 7.968], [2.889, 5.972, 6.029], [6.051, 10.086, 5.847], [2.041, 5.805, 10.611], [1.153, 1.848, 9.35], [4.785, 4.361, 5.124], [5.355, 9.65, 18.53], [2.135, 4.531, 9.565], [4.403, 1.02, 11.657], [0.185, 0.521, 9.344], [9.567, 6.902, 5.48], [10.284, 3.865, 10.216], [7.568, 7.32, 11.03], [8.102, 4.652, 12.535], [9.976, 4.324, 5.448], [4.895, 9.647, 8.169], [7.15, 6.618, 8.081], [6.222, 2.207, 5.287], [5.325, 5.097, 12.01], [1.146, 7.051, 10.092], [7.487, 4.775, 5.015], [0.604, 3.731, 7.573], [3.409, 4.463, 6.007], [5.507, 8.925, 6.85], [6.265, 3.812, 5.573], [5.659, 3.709, 11.279], [5.98, 7.526, 11.415], [0.049, 7.833, 7.87], [0.57, 10.383, 12.669], [2.859, 7.511, 6.469], [9.577, 4.087, 12.761], [9.984, 9.557, 5.869], [8.482, 8.62, 11.244], [9.77, 0.587, 6.362], [8.527, 3.293, 22.656], [1.534, 8.544, 22.663], [6.778, 9.957, 23.141], [3.278, 0.898, 24.67], [1.488, 0.216, 19.076], [1.494, 8.934, 20.289], [4.984, 0.126, 20.231], [5.029, 2.045, 24.244], [1.624, 6.984, 19.936], [8.637, 1.721, 20.081], [3.283, 8.589, 24.621], [3.591, 10.19, 17.35], [5.89, 1.856, 20.121], [1.531, 5.822, 22.853], [6.78, 6.148, 24.665], [-0.244, 4.609, 20.896], [6.779, 4.707, 23.14], [1.53, 3.294, 22.658], [7.748, 5.208, 19.025], [5.033, 3.291, 22.657], [3.279, 9.956, 23.144], [6.757, 4.318, 21.038], [8.529, 8.542, 22.659], [6.498, 8.929, 17.021], [-0.219, 6.148, 24.667], [5.028, 0.57, 22.855], [6.78, 0.899, 24.666], [2.018, 3.219, 18.992], [9.126, 6.574, 15.111], [-0.239, 9.731, 20.968], [8.529, 2.045, 24.241], [3.281, 3.339, 24.615], [1.314, 5.376, 18.008], [1.532, 7.293, 24.245], [1.53, 0.571, 22.855], [-0.221, 0.899, 24.668], [3.282, 6.146, 24.666], [0.735, 1.887, 20.829], [9.569, 0.637, 17.817], [3.411, 1.901, 21.03], [-0.22, 9.958, 23.144], [3.28, 4.707, 23.139], [1.551, 5.054, 20.096], [2.647, 6.96, 15.602], [4.962, 3.431, 20.652], [1.506, 7.374, 17.542], [3.737, 1.142, 18.687], [10.221, 5.031, 15.592], [8.109, 7.544, 16.516], [5.03, 7.294, 24.241], [1.53, 2.044, 24.243], [-0.221, 8.59, 24.619], [8.536, 10.263, 20.093], [3.206, 9.799, 20.942], [0.214, 8.601, 18.458], [8.53, 0.568, 22.853], [9.508, 9.19, 16.823], [5.028, 8.542, 22.656], [6.34, 0.37, 14.371], [8.017, 9.337, 18.389], [5.03, 5.819, 22.851], [1.928, 10.117, 16.399], [6.777, 8.59, 24.616], [9.482, 3.6, 18.276], [6.78, 3.341, 24.617], [3.293, 4.678, 20.952], [-0.223, 3.341, 24.614], [-0.22, 4.709, 23.14], [8.53, 7.294, 24.244], [8.531, 5.821, 22.853], [5.211, 4.462, 18.842], [8.561, 3.591, 20.508], [3.49, 6.481, 10.905], [1.07, 0.995, 15.594], [10.062, 10.436, 15.267], [0.133, 7.657, 16.091], [2.979, 8.485, 18.24], [4.241, 7.002, 13.408], [7.59, 5.039, 14.052], [7.207, 2.074, 17.731], [4.506, 5.797, 16.879], [9.247, 8.01, 13.836], [4.668, 4.797, 14.615], [9.658, 9.757, 13.582], [0.533, 4.135, 16.875], [7.628, 9.973, 15.726], [2.071, 1.522, 14.212], [5.082, 10.184, 15.917], [6.08, 7.127, 18.248], [6.895, 4.726, 16.53], [6.272, 2.235, 14.7], [6.367, 5.455, 18.042], [8.849, 2.172, 17.355], [6.796, 9.97, 20.962], [4.271, 6.453, 15.262], [6.308, 3.986, 14.858], [0.71, 2.369, 16.75], [5.269, 0.151, 12.713], [5.535, 7.635, 15.546], [2.083, 1.694, 19.847]]}, "run_times": ["melt and quench of 2 cells with the learned potential PET-MAD, 64 runs (172 atoms): 3,094 to 6,171 s each on 4 vCPUs (AMD EPYC, Intel Xeon).", "r²SCAN relaxation, 128 runs (172 atoms): 133 to 1,219 s each on 16 vCPUs (AMD EPYC, Intel Xeon).", "HSE06 single point, 4 runs (172 atoms): 680 to 1,584 s each on 16 vCPUs (AMD EPYC, Intel Xeon)."]}